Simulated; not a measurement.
{"formula": "MgRhAu", "space_group": "Cm", "property": "Mössbauer parameters", "of": {"nucleus": "197Au"}, "method": {"name": "r²SCAN", "program": "dft", "known_error": "Those of linear gold(I) were 11 to 38% too small, and those of square-planar gold(III) up to 1.9 mm/s off, most of all where the measured one is near zero."}, "notes": ["Spin–orbit coupling is left out, which can move the gradients at and beside Au. In our tests it moved some heavy elements' by next to nothing, and Bi's in Bi₂Se₃ by over half.", "Where the asymmetry is near 1, the signs and Vzz's axis say little.", "The line was fitted to shifts from −1.47 to +2.45 mm/s, so one outside that range may be further off."], "structure": {"cell": {"a": 8.65, "b": 4.053, "c": 5.57, "beta": 104.31}, "sites": [["Mg", "2a", 0, 0, 0], ["Mg", "2a", 0.3176, 0, 0.6465], ["Rh", "2a", 0.328, 0, 0.1388], ["Rh", "2a", 0.6616, 0, 0.8233], ["Au", "2a", 0.6587, 0, 0.3141], ["Au", "2a", 0.9896, 0, 0.5005]], "relaxed_in": "r²SCAN", "starting_structure": "a calculated one from the Open Quantum Materials Database"}, "values": {"sites": {"Au1": {"isomer_shift_mm_per_s": null, "quadrupole_splitting_mm_per_s": -1.3, "Vzz_1e21_V_per_m2": -10.8, "asymmetry": 0.94, "Vzz_axis": "at 28° to its shortest bond (to Rh)"}, "Au2": {"isomer_shift_mm_per_s": null, "quadrupole_splitting_mm_per_s": 1.74, "Vzz_1e21_V_per_m2": 16.4, "asymmetry": 0.02, "Vzz_axis": "at 50° to its shortest bond (to Mg)"}}}, "ground_state": {"method": "r²SCAN", "program": "dft", "energy_above_hull_meV_per_atom": 76, "magnetic_order": "none"}, "notes_on_the_results": {"notes": ["The parameters are for atoms at rest. Velocities are for the γ ray of 77.3 keV. The splitting has the sign of eQVzz, for the ground level's tabulated quadrupole moment Q of +547 mb (Stone, IAEA, INDC(NDS)-0833, 2021). A site's number counts its element's sites in the structure's order.", "At Au1 the isomer shift comes out as +2.58 mm/s.", "At Au2 the isomer shift comes out as +2.82 mm/s.", "By Löwdin's projections in the DFT code, Au1's d orbitals hold 9.72 electrons, and dxy + dx²−y² − (dxz + dyz)/2 − dz² is +0.04, with z along the axis of Vzz; Au2's d orbitals hold 9.76 electrons, and dxy + dx²−y² − (dxz + dyz)/2 − dz² is −0.02, with z along the axis of Vzz. These counts move charge from anions to cations, so they compare only between sites with like neighbours, and to about 0.03 electron. A positive imbalance makes Vzz more positive, but uneven p orbitals, which aren't counted, often outweigh it.", "The isomer shift is against a source in Pt, from the density at the nucleus by a straight line that is fitted to the measured shifts of 12 sites. It misses those by nearly a fifth of their range, so the shift isn't given as a value."]}, "run_times": {"this_property": ["r²SCAN single point with electric field gradients (6 atoms, 4,500 k-points): 70 s on 16 vCPUs (Intel Xeon).", "r²SCAN single point with electric field gradients on a coarser k-mesh as a check (6 atoms, 2,160 k-points): 2.1 min on 4 vCPUs (Intel Xeon).", "r²SCAN single point (6 atoms, 972 k-points): 61 s on 4 vCPUs (AMD EPYC).", "Together these used 31 vCPU-minutes."]}}